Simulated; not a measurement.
{"formula": "Sr4Zn3Ga", "space_group": "Pmm2", "property": "relaxed structure and formation energy", "method": {"name": "r²SCAN", "program": "dft", "known_error": "On alloys and other crystals with few anions or none in our tests, it missed measured formation enthalpies by 0.05 eV per atom and volumes by 1.5% on average. Its competing phases and elements may have used any of our builds. Put on one zero, their energies agreed within 0.13 meV per atom in nine of ten, but about one magnetic run in fifty ended in another state."}, "notes": ["A learned potential took the relaxation's first steps, and DFT finished it. No distortion of lower symmetry was looked for, except any that an order of spins or orbitals brings, so the crystal may be unstable against one.", "The hull is built from a list of measured and predicted phases of these elements, in the same method. Most of those were relaxed by a learned potential and then loosely by DFT, which in a few left the potential's cell as it was.", "The states at the Fermi level are averaged over about 0.1 eV.", "A label such as Sr1 counts that element's sites, in the structure's order.", "The formation energy is relative to fcc Sr (ferromagnetic in r²SCAN, unlike the real metal; the moments lower that metal by about 8 meV per Sr atom), hcp Zn and α-Ga.", "Our list of phases has no other structure of this formula, so none was compared."], "caution": "Some of these results are doubtful; see the notes after them.", "structure": {"cell": {"a": 4.549, "b": 4.94, "c": 11.095}, "sites": [["Sr", "1a", 0, 0, 0], ["Sr", "1b", 0, 0.5, 0.4967], ["Sr", "1c", 0.5, 0, 0.2858], ["Sr", "1d", 0.5, 0.5, 0.7909], ["Zn", "1a", 0, 0, 0.6934], ["Zn", "1b", 0, 0.5, 0.1904], ["Zn", "1c", 0.5, 0, 0.5929], ["Ga", "1d", 0.5, 0.5, 0.0927]], "relaxed_in": "r²SCAN", "before_relaxation": {"source": "a calculated one from the Alexandria database", "space_group": "Pmm2", "cell": {"a": 4.572, "b": 4.856, "c": 11.445}, "sites": [["Sr", "1a", 0, 0, 0], ["Sr", "1b", 0, 0.5, 0.4971], ["Sr", "1c", 0.5, 0, 0.2834], ["Sr", "1d", 0.5, 0.5, 0.7886], ["Zn", "1a", 0, 0, 0.6976], ["Zn", "1b", 0, 0.5, 0.1948], ["Zn", "1c", 0.5, 0, 0.5868], ["Ga", "1d", 0.5, 0.5, 0.0868]]}}, "values": {"formation_energy_eV_per_atom": -0.264, "energy_above_hull_meV_per_atom": 14, "cohesive_energy_eV_per_atom": 2.07, "band_gap_eV": 0.0, "states_at_fermi_level_per_eV_per_atom": 0.7, "unenhanced_sommerfeld_coefficient_mJ_per_K2_per_mol_of_atoms": 1.66, "density_g_per_cm3": 4.1, "volume_Å3_per_atom": 31.17, "magnetic_order": "ferromagnetic", "kind_of_order_is_decided_in_this_method": false, "net_moment_μB_per_formula_unit": 0.73, "dimensions_of_bonding": 3, "is_polar": true, "nearest_neighbours_Å": {"Zn–Ga": 2.52, "Zn–Zn": 2.53, "Sr–Zn": 3.25, "Sr–Ga": 3.27}, "neighbours": {"Sr1": "3 Zn (2 at 3.25 and 1 at 3.40 Å), 4 Ga at 3.51 Å and 6 Sr (2 at 3.90 and 4 at 4.08 Å)", "Sr2": "7 Zn (2 at 3.30, 1 at 3.40 and 4 at 3.52 Å) and 6 Sr (2 at 3.98 and 4 at 4.09 Å)", "Sr3": "2 Ga at 3.27 Å, 5 Zn (1 at 3.41 and 4 at 3.52 Å) and 6 Sr (2 at 3.90 and 4 at 4.09 Å)", "Sr4": "6 Zn (2 at 3.31 and 4 at 3.53 Å), 1 Ga at 3.35 Å and 6 Sr (2 at 3.98 and 4 at 4.08 Å)", "Zn1 and Zn3": "2 Zn at 2.53 Å (128° apart) and 7 Sr at 3.30 to 3.53 Å", "Zn2": "2 Ga at 2.52 Å (129° apart) and 7 Sr (2 at 3.25, 1 at 3.40 and 4 at 3.52 Å)", "Ga": "2 Zn at 2.52 Å (129° apart) and 7 Sr (2 at 3.27, 1 at 3.35 and 4 at 3.51 Å)"}, "lowest_mixture_of_other_formulas": [{"formula": "SrZn", "space_group": "Pnma", "share_of_atoms": 0.679, "formation_energy_eV_per_atom": -0.201, "structure_is_from": "the Materials Project"}, {"formula": "Sr8Ga7", "space_group": "P2_13", "share_of_atoms": 0.268, "formation_energy_eV_per_atom": -0.481, "structure_is_from": "the Materials Project"}, {"formula": "SrZn2", "space_group": "Imma", "share_of_atoms": 0.054, "formation_energy_eV_per_atom": -0.246, "structure_is_from": "the Materials Project"}], "energy_above_that_mixture_meV_per_atom": 14}, "notes_on_the_results": {"notes": ["Its moments are too faint for the states to be ranked, so the kind of order isn't decided.", "The relaxed crystal is itself among the listed phases, one from Alexandria.", "DFT often gives a metal weak moments that the real one lacks, so this one's may not be real."]}, "run_times": {"relaxation_and_ground_state": ["The learned potential PET-MAD, first guess at the structure, which DFT may not use (8 atoms): 10 s on 4 vCPUs (Intel Xeon).", "r²SCAN single point, 10 runs (8 atoms): from 7 s (144 k-points, light settings) to 1.8 min (144 k-points, spin-polarised, light settings) on 4 vCPUs, summing to 6.1 min.", "r²SCAN relaxation (8 atoms, 168 k-points, spin-polarised, 6 steps): 71 s on 4 vCPUs (AMD EPYC 9R45).", "r²SCAN relaxation (8 atoms, 384 k-points, spin-polarised, 4 steps): 43 s on 16 vCPUs (AMD EPYC).", "r²SCAN single point with band energies (8 atoms, 384 k-points, bands at 186 k-points, spin-polarised): 2.0 min on 4 vCPUs (Intel Xeon 6975P-C).", "Together these used 49 vCPU-minutes."]}}